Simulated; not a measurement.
{"formula": "SrCuBiSb", "space_group": "P4/nmm", "property": "plasma frequency and Fermi velocity", "method": {"name": "r²SCAN+rVV10", "program": "The DFT code and BoltzTraP2 26.3.1", "known_error": "In our tests on 28 metals, its plasma frequencies missed the measured ones by 13% in the median and were mostly too high, most of all in the magnets Fe and FeSn, at 1.7 and 2.6 times the measured."}, "caution": "Some of these results are doubtful; see the notes after them.", "structure": {"origin_choice": 2, "cell": {"a": 4.489, "c": 10.696}, "sites": [["Sr", "2c", 0.25, 0.25, 0.2361], ["Cu", "2a", 0.75, 0.25, 0], ["Bi", "2b", 0.75, 0.25, 0.5], ["Sb", "2c", 0.25, 0.25, 0.8713]], "relaxed_in": "r²SCAN+rVV10", "starting_structure": "a calculated one from the Alexandria database"}, "values": {"plasma_frequency_eV": null, "rms_fermi_velocity_1e5_m_per_s": null, "resistivity_times_mean_free_path_1e-16_ohm_m2": null}, "ground_state": {"method": "r²SCAN+rVV10", "program": "dft", "energy_above_hull_meV_per_atom": 52, "magnetic_order": "none"}, "notes_on_the_results": {"notes": ["The sums over the Fermi surface are at 300 K, without spin–orbit coupling. The plasma frequency is Drude's, unscreened. All electrons are taken to have one mean free path λ, which isn't calculated. Correlations that make electrons heavier are left out. The figures below failed a check, so they are only a guide, and aren't given as values.", "The plasma frequency is 5.74 eV in the ab plane and 2.03 along c, with a root mean square of 4.83. The root-mean-square velocity is 7.24 × 10⁵ m/s. On their own k-mesh, these sums have 0.46 states per eV and atom at the Fermi level.", "The resistivity times λ is 12.2 × 10⁻¹⁶ Ω m² in the ab plane and 72.4 along c, with a harmonic mean of 16.9.", "These figures aren't settled: between the two densest k-meshes that were used, the lowest, the middle and the highest plasma frequency differ by 0.06, 0.42 and 0.42 eV, and their root mean square by 7%.", "These figures fail our check of the slopes at some points, where the interpolated ones are about 11% too shallow."]}, "run_times": {"this_property": ["r²SCAN+rVV10 single point with band energies (8 atoms, 196 k-points, bands at 50 k-points): 15 s on 4 vCPUs (AMD EPYC).", "r²SCAN+rVV10 single point with band energies, 20 runs (8 atoms, 196 k-points): from 10 s (bands at 105 k-points) to 56 s (bands at 1,690 k-points) on 16 vCPUs, summing to 8.6 min.", "BoltzTraP2, band interpolation and Boltzmann transport, 5 runs (8 atoms, 6 bands): from 3 s (50 irreducible k-points) to 29 s (1,560 irreducible k-points) on 4 vCPUs (AMD EPYC), summing to 56 s.", "BoltzTraP2, band interpolation and Boltzmann transport, 2 runs (8 atoms, 6 bands): 1.7 min (4,356 irreducible k-points) and 10 min (11,836 irreducible k-points) on 32 vCPUs (AMD EPYC).", "Together these used 8.7 vCPU-hours."]}}